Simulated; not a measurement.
{"formula": "C15H6CuN7S", "space_group": "Pmn2_1", "property": "effective masses", "method": {"name": "r²SCAN+rVV10 without spin–orbit coupling or phonons, as the bare bands' conductivity masses, averaged over each edge's carriers at 300 K", "program": "The DFT code and BoltzTraP2 26.3.1"}, "notes": ["A carrier's mass is the harmonic mean over directions.", "The distance to the next band is the least at one k-point, among the states within 0.1 eV of the edge.", "A density-of-states mass gives the effective density of states at 300 K, and can lie under the conductivity mass where a band isn't parabolic.", "Spin–orbit coupling splits a degenerate valence top, and can make the holes' density-of-states mass lighter.", "Values are capped at 50 mₑ. A heavier mass is only rough, and the interpolation's noise can make it far too light.", "Coordinates of k are in the reciprocal axes of the conventional cell.", "The remaining notes are on the crystal's structure and ground state.", "r²SCAN+rVV10 puts Cu's and Ag's filled d levels too high, so such a compound's gap is typically 0.6 to 1.1 eV too narrow, and can close."], "caution": "Some of these results are doubtful; see the notes after them.", "structure": {"cell": {"a": 22.631, "b": 6.051, "c": 5.285}, "sites": [["Cu", "2a", 0, 0.0507, -0.0098], ["C", "2a", 0, 0.5704, 0.182], ["C", "4b", 0.0868, 0.9434, 0.6056], ["C", "4b", 0.1061, 0.2767, 0.7984], ["C", "4b", 0.1323, 0.9763, 0.4323], ["C", "4b", 0.1441, 0.8159, 0.2438], ["C", "4b", 0.153, 0.3221, 0.6385], ["C", "4b", 0.1662, 0.171, 0.4483], ["C", "4b", 0.2126, 0.2089, 0.2724], ["N", "2a", 0, 0.7546, 0.112], ["N", "4b", 0.0733, 0.0924, 0.7832], ["N", "4b", 0.154, 0.6876, 0.0876], ["N", "4b", 0.2492, 0.2369, 0.1236], ["H", "4b", 0.0607, 0.7933, 0.5997], ["H", "4b", 0.0943, 0.3922, 0.9464], ["H", "4b", 0.1787, 0.4715, 0.6628], ["S", "2a", 0, 0.3208, 0.3006]], "relaxed_in": "r²SCAN+rVV10", "starting_structure": "a measured one from the Crystallography Open Database"}, "values": {"electron_mass_mₑ": 3.8, "electron_masses_by_direction_mₑ": {"along b": 3.0, "along c": 3.1, "along a": 7.7}, "electron_density_of_states_mass_mₑ": 3.1, "effective_density_of_conduction_states_at_300_K_per_cm3": 1.4e+20, "conduction_bottom_at": "zone-boundary point k = (0, 0.5, 0)", "distance_to_the_next_conduction_band_eV": 0.0, "hole_mass_mₑ": 2.0, "hole_masses_by_direction_mₑ": {"along b": 0.68, "along c": 27, "along a": "over 50"}, "hole_density_of_states_mass_mₑ": 5.3, "effective_density_of_valence_states_at_300_K_per_cm3": 3.1e+20, "valence_top_at": "zone-boundary point k = (0.5, 0.5, 0.5)", "distance_to_the_next_valence_band_eV": 0.0}, "ground_state": {"method": "r²SCAN+rVV10", "program": "dft", "energy_above_hull_meV_per_atom": 350, "magnetic_order": "none"}, "notes_on_the_results": {"notes": ["Holes, whose edge lies at the zone-boundary point k = (0.5, 0.5, 0.5): 0.68 mₑ along b, 27.1 along c and 12000 along a, with a harmonic mean of 1.99. Their density-of-states mass, with all bands and valleys, is 5.34 mₑ. Two bands meet at the edge, to within 5 meV.", "The gap of these bands, 0.85 eV, is well under HSE06's with spin–orbit coupling, 1.79, so their edges may be other states than the real ones, or have other shapes."], "on_the_method": {"known_error": "We have no test on bands as narrow as its electrons', whose masses depend strongly on the functional, and whose real carriers often hop as small polarons."}}, "run_times": {"this_property": ["r²SCAN+rVV10 single point with band energies, 6 runs (60 atoms, 32 k-points): from 20 s (bands at 1 k-point) to 2.7 min (bands at 320 k-points) on 16 vCPUs (AMD EPYC), summing to 9.2 min.", "BoltzTraP2, band interpolation and Boltzmann transport (60 atoms, 8 bands, 272 irreducible k-points): 2 s on 4 vCPUs (AMD EPYC).", "Together these used 2.4 vCPU-hours."]}}